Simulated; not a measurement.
{"material": "AlN, as a (0001) film at +3% biaxial strain", "wanted": "its permittivity, stiffness and piezoelectric constants", "series": ["AlN, in a cell of 48 formula units, as a film: the strain changes", "Wurtzites, in a cell of 48 formula units, as a film at +3% strain: the host changes"], "method": "Plane-wave PAW DFT in our DFT code, at 0 K, in a neutral periodic cell of 48 formula units, Al48N48, with a smooth cutoff centred at 570 eV (510 in HSE06). Structures were searched with the learned potential PET-MAD, and relaxed on the forces of r²SCAN+rVV10. The film is a bulk cell with no surfaces, whose plane is held at this strain from the same composition's stress-free wurtzite phase (positive is tensile). Its height is free. Values in r²SCAN, PBEsol and LDA are each relaxed again in that functional, on its own lattice. Gaps are between the last filled and the first empty level on four k-points that include Γ, after a search for lower electronic states, and HSE06's are on the r²SCAN+rVV10 structures. Optical permittivities and Born charges are by perturbation theory, on k-points that our DFT code refines. The ions' harmonic response, the stiffness and the Berry phases are by finite differences on the k-point (¼, ¼, ¼).", "definitions": "Permittivities are relative and at fixed strain, stiffnesses are at fixed field, and piezoelectric constants are the proper ones. All are those of one domain, with no part from moving walls, hopping defects or a change of phase. Axis 3 is c, from a cation to the anion that it bonds along c, and the tensors are averaged about it. d33f = e33/C33 and e31f = e31 − e33·C13/C33 are a clamped film's, kt² = e33²/(e33² + ε₀·ε33·C33), and the sound speed is the longitudinal one at open circuit. Stiffnesses are the slopes of the stress in the strained state, and C13 is that of σ3. The effective polar frequency is that at which one vibration with all the Born charges' strength would give the ions' part of the permittivity. The shifts are means along axis 3, for a field or a strain along it, and linearity is tested only there. Coordinations are Hoppe's effective ones.", "known_errors": ["Mean errors of r²SCAN+rVV10 against measurements at room temperature, with marks that were set beforehand: undoped wurtzites' stiffness, 5% on 15 values (mark 10%); undoped wurtzites' piezoelectric constants, 17% on 6 values (mark 20%); undoped wurtzites' static permittivity, 8% on 5 values (mark 15%); AlScN's stiffness, 5% on 14 values (mark 10%) and 8% on 6 changes with doping (mark 50%); AlScN's piezoelectric constants e, 10% on 11 values (mark 20%) and 22% on 2 changes with doping (mark 50%); AlScN's piezoelectric constants d, 13% on 7 values (mark 30%); d33 in wurtzite alloys other than AlScN, 57% on 4 values (mark 30%), which misses; their gain in d33, 37% on 6 changes with doping (mark 50%); AlN alloys' coupling, 36% on 7 values (mark 30%) and 65% on 2 changes with doping (mark 50%), which misses; AlN alloys' sound speed, 6% on 5 values (mark 7%) and 20% on 3 changes with doping (mark 50%); AlN alloys' static permittivity, 19% on 8 values (mark 20%); wurtzites' optical permittivity, 12% on 11 values (mark 10%) and 37% on 5 changes with doping (mark 50%), which misses.", "For AlN and its alloys alone, the sizes were off by these amounts: static permittivity −35 to +15% (9 values); constants e −13 to +24% (14 values); constants d −22 to +28% (9 values); coupling −4 to +94% (7 values); stiffness −16 to +14% (19 values); optical permittivity −6 to −3% (3 values).", "Most alloys' measured values are films' or resonators', and laboratories differ by up to about half, so that error may not all be the method's. Strained films, GaN's piezoelectric constants and hosts other than AlN, GaN and ZnO weren't checked against measurements.", "Against denser k-meshes, in three alloys, the semilocal permittivities, stiffnesses and e33 moved by 0.2% at most, and the shears' e by under 2%.", "In 8 polar cells VASP, along our DFT code's patterns of shifts, differed on average by 12.6% in the ions' part of ε33, 1.2% in e33 and 0.3% in C33.", "In 12 nitride alloys, the standard deviation between two or three quasi-random arrangements was 0 to 8% in e33, 1 to 12% in d33f and 0 to 5% in ε33."], "phases": {"wurtzite": {"static_permittivity_33": {"r²SCAN+rVV10": 9.77, "r²SCAN": 9.76, "PBEsol": 10.56, "LDA": 10.27}, "static_permittivity_11": {"r²SCAN+rVV10": 8.32, "r²SCAN": 8.35, "PBEsol": 8.83, "LDA": 8.6}, "optical_permittivity_33": {"r²SCAN+rVV10": 4.42, "r²SCAN": 4.4, "PBEsol": 4.83, "LDA": 4.72}, "optical_permittivity_11": {"r²SCAN+rVV10": 4.28, "r²SCAN": 4.27, "PBEsol": 4.64, "LDA": 4.54}, "e33_C_per_m2": {"r²SCAN+rVV10": 2.13, "r²SCAN": 2.08, "PBEsol": 2.25, "LDA": 2.32}, "e31_C_per_m2": {"r²SCAN+rVV10": -0.44, "r²SCAN": -0.42, "PBEsol": -0.49, "LDA": -0.52}, "e15_C_per_m2": {"r²SCAN+rVV10": -0.12, "r²SCAN": -0.1, "PBEsol": -0.15, "LDA": -0.17}, "d33f_pm_per_V": {"r²SCAN+rVV10": 7.27, "r²SCAN": 7.08, "PBEsol": 8.55, "LDA": 8.44}, "e31f_C_per_m2": {"r²SCAN+rVV10": -1.2, "r²SCAN": -1.14, "PBEsol": -1.39, "LDA": -1.45}, "thickness_coupling_kt2_percent": {"r²SCAN+rVV10": 15.2, "r²SCAN": 14.6, "PBEsol": 17.1, "LDA": 17.7}, "C33_GPa": {"r²SCAN+rVV10": 293, "r²SCAN": 294, "PBEsol": 264, "LDA": 275}, "C11_GPa": {"r²SCAN+rVV10": 352, "r²SCAN": 351, "PBEsol": 328, "LDA": 344}, "C12_GPa": {"r²SCAN+rVV10": 97, "r²SCAN": 95, "PBEsol": 96, "LDA": 102}, "C13_GPa": {"r²SCAN+rVV10": 105, "r²SCAN": 103, "PBEsol": 105, "LDA": 110}, "C44_GPa": {"r²SCAN+rVV10": 132, "r²SCAN": 133, "PBEsol": 121, "LDA": 127}, "sound_speed_along_c_km_per_s": {"r²SCAN+rVV10": 10.47, "r²SCAN": 10.47, "PBEsol": 10.08, "LDA": 10.21}, "gap_eV": {"r²SCAN+rVV10": 4.26, "r²SCAN": 4.27, "PBEsol": 3.51, "LDA": 3.8, "HSE06": 4.99}, "lattice_constants_A": {"r²SCAN+rVV10": [3.197, 4.882], "r²SCAN": [3.2, 4.888], "PBEsol": [3.206, 4.883], "LDA": [3.181, 4.844]}, "what_explains_them_in_r²SCAN+rVV10": {"c_over_a": 1.527, "mean_u": 0.3902, "least_and_most_buckling_of_a_column_A": [0.54, 0.54], "volume_per_cation_site_A3": 21.6, "density_g_per_cm3": 3.151, "by_element": {"Al": {"coordination": 4.0, "bond_A": 1.918, "bader_charge_e": 2.5, "born_charge_11_33_e": [2.54, 2.73], "shift_against_N_pm_per_MV_per_cm": 0.23, "shift_against_N_pm_per_percent_of_strain": 1.18}, "N": {"coordination": 4.0, "bond_A": 1.918, "bader_charge_e": -2.5, "born_charge_11_33_e": [-2.54, -2.73]}}, "mean_stress_in_the_plane_GPa": 12.9, "effective_polar_frequency_11_33_per_cm": [629, 587], "ions'_part_of_the_permittivity_33": {"linear": 5.34, "between fields of ±1 MV/cm": 5.34}, "with_the_ions_clamped": {"e33_C_per_m2": -0.27, "C33_GPa": 414}, "ions'_part_of_e33_C_per_m2": {"linear": 2.4, "between strains of ±0.5%": 2.4}}}}, "changes": {"from": "AlN, as a (0001) film at 0% biaxial strain", "the wurtzite phase's static permittivity along c": {"r²SCAN+rVV10": 0.62, "r²SCAN": 0.59, "PBEsol": 0.76, "LDA": 0.74, "methods_agree_on_the_sign": "yes"}, "the wurtzite phase's e33, in C/m²": {"r²SCAN+rVV10": 0.62, "r²SCAN": 0.61, "PBEsol": 0.66, "LDA": 0.67, "methods_agree_on_the_sign": "yes"}, "the wurtzite phase's d33 with its plane clamped, in pm/V": {"r²SCAN+rVV10": 3.34, "r²SCAN": 3.26, "PBEsol": 4.07, "LDA": 4.0, "methods_agree_on_the_sign": "yes"}, "the wurtzite phase's thickness coupling kt², in %": {"r²SCAN+rVV10": 8.4, "r²SCAN": 8.1, "PBEsol": 9.5, "LDA": 9.7, "methods_agree_on_the_sign": "yes"}, "the wurtzite phase's C33, in GPa": {"r²SCAN+rVV10": -91, "r²SCAN": -90, "PBEsol": -90, "LDA": -96, "methods_agree_on_the_sign": "yes"}}, "r²SCAN+rVV10_structure_of_the_wurtzite_phase": {"cell_A": [[9.591, 0.0, 0.0], [0.0, 11.074, 0.0], [0.0, 0.0, 9.764]], "fractional_positions": {"Al": "0.0000 0.0000 0.0000; 0.1667 0.2500 0.0000; 0.0000 0.1667 0.2500; 0.1667 0.4167 0.2500; 0.0000 0.0000 0.5000; 0.1667 0.2500 0.5000; 0.0000 0.1667 0.7500; 0.1667 0.4167 0.7500; 0.0000 0.5000 0.0000; 0.1667 0.7500 0.0000; 0.0000 0.6667 0.2500; 0.1667 0.9167 0.2500; 0.0000 0.5000 0.5000; 0.1667 0.7500 0.5000; 0.0000 0.6667 0.7500; 0.1667 0.9167 0.7500; 0.3333 0.0000 0.0000; 0.5000 0.2500 0.0000; 0.3333 0.1667 0.2500; 0.5000 0.4167 0.2500; 0.3333 0.0000 0.5000; 0.5000 0.2500 0.5000; 0.3333 0.1667 0.7500; 0.5000 0.4167 0.7500; 0.3333 0.5000 0.0000; 0.5000 0.7500 0.0000; 0.3333 0.6667 0.2500; 0.5000 0.9167 0.2500; 0.3333 0.5000 0.5000; 0.5000 0.7500 0.5000; 0.3333 0.6667 0.7500; 0.5000 0.9167 0.7500; 0.6667 0.0000 0.0000; 0.8333 0.2500 0.0000; 0.6667 0.1667 0.2500; 0.8333 0.4167 0.2500; 0.6667 0.0000 0.5000; 0.8333 0.2500 0.5000; 0.6667 0.1667 0.7500; 0.8333 0.4167 0.7500; 0.6667 0.5000 0.0000; 0.8333 0.7500 0.0000; 0.6667 0.6667 0.2500; 0.8333 0.9167 0.2500; 0.6667 0.5000 0.5000; 0.8333 0.7500 0.5000; 0.6667 0.6667 0.7500; 0.8333 0.9167 0.7500", "N": "0.0000 0.0000 0.1951; 0.1667 0.2500 0.1951; 0.0000 0.1667 0.4451; 0.1667 0.4167 0.4451; 0.0000 0.0000 0.6951; 0.1667 0.2500 0.6951; 0.0000 0.1667 0.9451; 0.1667 0.4167 0.9451; 0.0000 0.5000 0.1951; 0.1667 0.7500 0.1951; 0.0000 0.6667 0.4451; 0.1667 0.9167 0.4451; 0.0000 0.5000 0.6951; 0.1667 0.7500 0.6951; 0.0000 0.6667 0.9451; 0.1667 0.9167 0.9451; 0.3333 0.0000 0.1951; 0.5000 0.2500 0.1951; 0.3333 0.1667 0.4451; 0.5000 0.4167 0.4451; 0.3333 0.0000 0.6951; 0.5000 0.2500 0.6951; 0.3333 0.1667 0.9451; 0.5000 0.4167 0.9451; 0.3333 0.5000 0.1951; 0.5000 0.7500 0.1951; 0.3333 0.6667 0.4451; 0.5000 0.9167 0.4451; 0.3333 0.5000 0.6951; 0.5000 0.7500 0.6951; 0.3333 0.6667 0.9451; 0.5000 0.9167 0.9451; 0.6667 0.0000 0.1951; 0.8333 0.2500 0.1951; 0.6667 0.1667 0.4451; 0.8333 0.4167 0.4451; 0.6667 0.0000 0.6951; 0.8333 0.2500 0.6951; 0.6667 0.1667 0.9451; 0.8333 0.4167 0.9451; 0.6667 0.5000 0.1951; 0.8333 0.7500 0.1951; 0.6667 0.6667 0.4451; 0.8333 0.9167 0.4451; 0.6667 0.5000 0.6951; 0.8333 0.7500 0.6951; 0.6667 0.6667 0.9451; 0.8333 0.9167 0.9451"}}, "run_times": ["one phase's search with PET-MAD, and its r²SCAN+rVV10 relaxations in our DFT code (96 atoms): 56 s on 4 vCPUs (AMD EPYC).", "one phase's r²SCAN+rVV10 relaxations in our DFT code as a clamped film, with starts and steps from PET-MAD (96 atoms): 54 s on 4 vCPUs (AMD EPYC).", "r²SCAN+rVV10 relaxations and responses to fields and strains, for 1 phase, in our DFT code (96 atoms): 725 s on 8 vCPUs (AMD EPYC).", "the phases relaxed again in r²SCAN, in our DFT code, with steps from PET-MAD (96 atoms): 61 s on 4 vCPUs (AMD EPYC).", "r²SCAN relaxations and responses to fields and strains, for 1 phase, in our DFT code (96 atoms): 547 s on 8 vCPUs (AMD EPYC).", "the phases relaxed again in PBEsol, in our DFT code, with steps from PET-MAD (96 atoms): 44 s on 4 vCPUs (AMD EPYC).", "PBEsol relaxations and responses to fields and strains, for 1 phase, in our DFT code (96 atoms): 501 s on 8 vCPUs (AMD EPYC).", "the phases relaxed again in LDA, in our DFT code, with steps from PET-MAD (96 atoms): 33 s on 4 vCPUs (AMD EPYC).", "LDA relaxations and responses to fields and strains, for 1 phase, in our DFT code (96 atoms): 345 s on 8 vCPUs (AMD EPYC).", "HSE06 single points in our DFT code, with a search for lower electronic states (96 atoms): 11 s on one H100."]}